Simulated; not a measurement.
{"formula": "CaZn(CO3)2", "space_group": "R-3", "property": "point defect", "of": {"defect": "interstitial O"}, "method": {"name": "HSE06 supercell at one k-point, with the atoms held where r²SCAN left them after a search in PBEsol, and corrected for its size", "program": "VASP 6.6.1, with our DFT code for the band gap and the permittivities, and pydefect 0.10.1 for the correction"}, "notes": ["Charges from +2 to −2 were calculated, in a supercell of 80 atoms whose images lie 9.6 Å apart. There, at one mean-value k-point, away from Γ, VASP relaxed 15 defect structures with PBEsol, and then, with r²SCAN, the best at each charge that the defect held. A relaxation stops, often at its first step in the second functional, once it is predicted to gain under 4 meV more in the first or 8 meV in the second, and that gain is counted. One that runs out of steps may have up to 50 meV left. The size correction (after Kumagai and Oba) uses a static permittivity of 8.0 to 9.9 by axis.", "Each charge's spin was chosen at a k-point that splits degenerate levels, and in PBEsol unless another came close there, so a higher one may be the true one. Only its likeliest places were calculated, so a lower one may have been missed. Only the nearest neighbours are listed, so longer bonds may be left out.", "The remaining notes are on the crystal's structure and ground state.", "The gap in r²SCAN is typically 20 to 30% too narrow, by our tests."], "caution": "Some of these results are doubtful; see the notes after them.", "structure": {"cell": {"a": 4.812, "c": 16.017}, "sites": [["Ca", "3a", 0, 0, 0], ["Zn", "3b", 0, 0, 0.5], ["C", "6c", 0, 0, 0.2423], ["O", "18f", 0.0275, 0.2799, 0.2436]], "relaxed_in": "r²SCAN", "starting_structure": "a calculated one from the Materials Project"}, "values": {"host_band_gap_eV": 6.18, "stable_charges": [1, 0, -2], "further_charges_may_be_stable": true, "transition_levels": [{"charges": "+1/0", "above_valence_band_eV": 0.34, "below_conduction_band_eV": 5.84}, {"charges": "0/-2", "above_valence_band_eV": 2.85, "below_conduction_band_eV": 3.33}]}, "ground_state": {"method": "r²SCAN", "program": "our DFT code", "energy_above_hull_meV_per_atom": 1, "magnetic_order": "none"}, "notes_on_the_results": {"notes": ["VASP then ran HSE06 on four of the defect's structures and on the perfect cell, with the atoms held. Those are the states that were stable in r²SCAN or might become so, and the hybrid hasn't tested any other charge. The valence-band top is the perfect cell's highest level, moved by r²SCAN's step from its k-point to the true top, and the gap of 6.2 eV is HSE06's by our DFT code.", "As the Fermi level rises through the gap, the defect's charge goes from +1 to 0, then −2. (+1/0) lies 0.34 eV above the valence-band top and 5.84 eV below the conduction-band bottom. (0/−2) lies 2.85 eV above the valence-band top and 3.33 eV below the conduction-band bottom. It takes more than one electron at once, but there the charge −1 lies 0.09 eV higher, so near that a negative U isn't shown.", "Counting from the valence-band top, the study from r²SCAN's energies, in the same gap, has (+1/0) at 0.87 eV; (0/−1) at 2.71 eV; (−1/−2) at 2.77 eV.", "At a charge of −2, it has 1 C at 1.38 Å. At a charge of 0, it has 1 O at 1.43 Å. At a charge of +1, with one unpaired electron and 44% of the atoms' spin on one O, it has 1 O at 1.39 Å.", "At a charge of +1, HSE06 leaves a force of 2.6 eV/Å, net of any in the perfect cell, on an atom, so that state might gain up to some tenths of an eV by relaxing.", "In the study in r²SCAN, the last hole at a charge of +1 is bound hardly more deeply, if at all, than one that traps itself in the perfect crystal, which gains 0.79 eV with its self-interaction avoided. So it may belong or pass to the host, and that charge may not be stable. HSE06 often makes so wide a gap too narrow, by a few tenths of an eV or, in the widest, by over 2 eV, so levels may lie further from one edge or both than is given, and one just inside the true gap may be missed."], "on_the_method": {"known_error": "This sort of defect wasn't checked systematically, but donors' levels deeper than 0.1 eV were 0.3 eV from measured ones on average, and anion vacancies' 0.5 eV."}}, "run_times": {"this_property": ["Our DFT code, r²SCAN single point (10 atoms, 98 k-points): 5 s on 4 vCPUs (AMD EPYC).", "Our DFT code, HSE06 single point with band energies (10 atoms, 4×4×4 k-mesh, bands at 2 k-points): 18 s on 16 vCPUs (AMD EPYC).", "Our DFT code, r²SCAN single point with band energies (10 atoms, 196 k-points, bands at 4 k-points): 7 s on 4 vCPUs (AMD EPYC).", "Our DFT code, r²SCAN DFPT Γ-point phonons, permittivity and Born charges with their ground state (10 atoms, 98 k-points, further k-points of its own for the field's response): 14 s on 16 vCPUs (AMD EPYC).", "pydefect, finite-size charge corrections, 17 runs: 1 to 3 s each on 4 vCPUs (AMD EPYC), summing to 34 s.", "Its runs, timed or not, include those on the perfect crystal, and the semilocal search for the defect's structures."]}}